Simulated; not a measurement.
{"formula": "TaNb5W2", "space_group": "I4/mmm", "property": "electric field gradients and quadrupole couplings", "method": {"name": "r²SCAN", "program": "dft", "known_error": "In our tests on 74 crystals, 83 quadrupole couplings of various elements lay typically 10% from the measured ones, and within 25% four times in five, though small ones can be far off."}, "notes": ["The gradients are for atoms at rest. Vzz is the tensor's principal value of largest size. A coupling is the size of eQVzz/h, for the isotope's tabulated quadrupole moment Q (Stone, IAEA, INDC(NDS)-0833, 2021). A site's number counts its element's sites in the structure's order.", "Spin–orbit coupling is left out, which can move the gradients at and beside Ta and W. In our tests it moved some heavy elements' by next to nothing, and Bi's in Bi₂Se₃ by over half.", "We haven't compared a gradient at W with measurement, so the known error doesn't cover it."], "caution": "Some of these results are doubtful; see the notes after them.", "values": {"sites": {"Ta": {"Vzz_1e21_V_per_m2": null}, "Nb1": {"Vzz_1e21_V_per_m2": 0.72, "asymmetry": 0.0, "Vzz_axis": "along c", "isotope": "93Nb", "quadrupole_coupling_size_MHz": 5.56, "highest_NQR_line_MHz": 0.926}, "Nb2": {"Vzz_1e21_V_per_m2": -0.82, "asymmetry": 0.01, "Vzz_axis": "at right angles to c", "isotope": "93Nb", "quadrupole_coupling_size_MHz": 6.31, "highest_NQR_line_MHz": 1.05}, "W": {"Vzz_1e21_V_per_m2": -2.4, "asymmetry": 0.0}}}, "structure": {"cell": {"a": 4.604, "c": 13.138}, "sites": [["Ta", "2a", 0, 0, 0], ["Nb", "2b", 0, 0, 0.5], ["Nb", "8g", 0, 0.5, 0.129], ["W", "4e", 0, 0, 0.2488]], "relaxed_in": "r²SCAN", "starting_structure": "a calculated one from the Alexandria database"}, "ground_state": {"method": "r²SCAN", "program": "dft", "energy_above_hull_meV_per_atom": 31, "magnetic_order": "none"}, "notes_on_the_results": {"notes": ["In 10²¹ V/m², Vzz comes out as −0.25 (asymmetry 0.00) at Ta. That isn't given as a value, since it changes much with the k-points.", "At Nb1, a coarser mesh of k-points changes the gradient by 13%.", "At Nb2, a coarser mesh of k-points changes the gradient by 14%.", "By Löwdin's projections, Nb1's d orbitals hold 4.37 electrons, and dxy + dx²−y² − (dxz + dyz)/2 − dz² is 0.00, with z along the axis of Vzz; Nb2's d orbitals hold 4.37 electrons, and dxy + dx²−y² − (dxz + dyz)/2 − dz² is −0.02, with z along the axis of Vzz. These counts move charge from anions to cations, so they compare only between sites with like neighbours, and to about 0.03 electron. A positive imbalance makes Vzz more positive, but uneven p orbitals, which aren't counted, often outweigh it.", "At W, a coarser mesh of k-points may change the gradient by up to a quarter, or by 0.04 × 10²¹ V/m² where it is small."]}, "run_times": {"this_property": ["r²SCAN single point with electric field gradients (8 atoms, 3,087 k-points): 13 s on 16 vCPUs (AMD EPYC).", "r²SCAN single point with electric field gradients (8 atoms, 1,600 k-points): 20 s on 4 vCPUs (AMD EPYC).", "r²SCAN single point (8 atoms, 800 k-points): 17 s on 4 vCPUs (AMD EPYC).", "Together these used 5.9 vCPU-minutes."]}}